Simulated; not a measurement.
{"formula": "MgAlCrO4", "space_group": "Imma", "property": "phonon spectrum", "method": {"name": "harmonic phonons by finite displacements in r²SCAN+U", "program": "The DFT code for the forces and phonopy 4.13 for the interpolation, with our own scripts for the force constants and sums", "known_error": "In our tests of r²SCAN on magnetic insulators, mostly with a U, the highest optical frequency at Γ, without any longitudinal shift, was typically 1% from the measured one and at worst 35% (17 crystals), and the entropy, which lacks the spins' part, up to 22% too low (4)."}, "notes": ["The force constants are from frozen waves at 5 distinct wavevectors, on a superlattice that is at least 11 Å across.", "The LO–TO splitting is from Born charges and ε∞ found by perturbation theory with PBEsol+U, on the crystal as relaxed in PBEsol+U, with a U of 2.8 eV on Cr, so the longitudinal modes and the highest frequency are less sure than the rest.", "The optical frequencies at Γ are without the shift of the longitudinal modes.", "The sums over the modes are given whether or not the crystal survives to each temperature, and leave out anharmonicity, thermal expansion and the spins' part.", "An instability between the calculated wavevectors could be missed, as could a weak one to a uniform strain.", "The Debye temperature is that of a Debye spectrum with the same mean frequency, and can lie far from the usual one, which rests on the sound waves.", "The dispersion's lines are in the reciprocal axes of the conventional cell, and run from Γ up to the wave that doubles the primitive cell. A point with * is interpolated, which is least sure for the lowest branches, and can make a real mode imaginary. At ζ = 0 the longitudinal modes have their shift for that direction.", "Wavevectors q are in the reciprocal axes of the conventional cell.", "The remaining notes are on the crystal's structure and ground state.", "In our tests on oxides, the gap in r²SCAN with a U missed measured ones by 0.5 eV on average, and was about as often too wide as too narrow.", "r²SCAN+U can choose the wrong magnetic order, or give one to a crystal that really has none."], "values": {"has_imaginary_modes": false, "highest_frequency_cm-1": 775, "optical_frequencies_at_gamma_cm-1": [224, 231, 245, 264, 269, 290, 295, 304, 313, 341, 341, 355, 387, 412, 434, 446, 448, 456, 457, 465, 474, 480, 491, 513, 516, 537, 547, 559, 559, 561, 591, 632, 638, 638, 643, 648, 662, 686, 721], "highest_longitudinal_frequency_at_gamma_cm-1": 775, "frequencies_at_zone_boundary_cm-1": {"q = (1/2, 0, 1/2)": [123, 128, 200, 211, 211, 240, 262, 276, 307, 307, 346, 347, 366, 390, 392, 398, 418, 418, 426, 439, 443, 445, 454, 481, 490, 492, 496, 502, 538, 541, 564, 572, 591, 613, 614, 626, 627, 628, 678, 691, 745, 762], "q = (0, 1/2, 1/2)": [131, 132, 179, 190, 230, 255, 287, 300, 300, 313, 336, 343, 345, 348, 353, 374, 412, 421, 426, 438, 444, 447, 472, 476, 480, 502, 510, 525, 538, 546, 569, 571, 576, 611, 621, 632, 636, 642, 671, 706, 734, 755], "q = (0, 0, 1)": [155, 191, 191, 205, 266, 269, 271, 289, 304, 305, 325, 327, 357, 364, 374, 381, 391, 426, 426, 433, 444, 444, 455, 485, 486, 488, 497, 502, 525, 541, 596, 609, 610, 622, 627, 630, 634, 640, 662, 685, 709, 751], "q = (1/2, 1/2, 0)": [172, 172, 190, 190, 268, 268, 281, 281, 302, 302, 326, 326, 344, 344, 405, 405, 425, 425, 435, 435, 446, 446, 461, 461, 496, 496, 502, 502, 512, 512, 606, 606, 622, 622, 624, 624, 626, 626, 678, 678, 725, 725]}, "dispersion_cm-1": {"(ζ, 0, 0)": {"ζ = 0": [0, 0, 0, 224, 231, 246, 264, 269, 290, 299, 304, 313, 341, 341, 355, 387, 412, 434, 446, 456, 457, 465, 465, 474, 491, 504, 516, 537, 547, 559, 559, 561, 591, 604, 632, 638, 638, 643, 648, 686, 721, 769], "ζ = 1/2*": [108, 160, 202, 222, 223, 258, 263, 278, 280, 282, 319, 343, 383, 390, 408, 410, 410, 427, 430, 438, 439, 445, 454, 466, 487, 497, 509, 515, 516, 523, 573, 586, 600, 605, 608, 629, 629, 650, 669, 695, 730, 755], "ζ = 1": [155, 191, 191, 205, 266, 269, 271, 289, 304, 305, 325, 327, 357, 364, 374, 381, 391, 426, 426, 433, 444, 444, 455, 485, 486, 488, 497, 502, 525, 541, 596, 609, 610, 622, 627, 630, 634, 640, 662, 685, 709, 751]}, "(0, ζ, 0)": {"ζ = 0": [0, 0, 0, 224, 231, 245, 264, 274, 290, 295, 304, 313, 341, 341, 355, 387, 412, 434, 448, 456, 457, 458, 465, 480, 491, 507, 513, 537, 547, 559, 559, 561, 577, 591, 638, 638, 643, 648, 662, 686, 721, 758], "ζ = 1/2*": [127, 160, 203, 210, 241, 241, 243, 296, 299, 299, 307, 327, 353, 359, 379, 410, 416, 418, 431, 433, 441, 451, 464, 477, 481, 495, 503, 513, 537, 556, 576, 578, 580, 591, 633, 636, 640, 641, 684, 713, 720, 738], "ζ = 1": [155, 191, 191, 205, 266, 269, 271, 289, 304, 305, 325, 327, 357, 364, 374, 381, 391, 426, 426, 433, 444, 444, 455, 485, 486, 488, 497, 502, 525, 541, 596, 609, 610, 622, 627, 630, 634, 640, 662, 685, 709, 751]}, "(0, 0, ζ)": {"ζ = 0": [0, 0, 0, 224, 231, 245, 267, 269, 290, 295, 304, 313, 341, 342, 355, 387, 412, 434, 446, 448, 457, 465, 471, 474, 480, 513, 516, 537, 547, 559, 559, 560, 580, 599, 632, 638, 638, 643, 662, 686, 721, 775], "ζ = 1/2*": [103, 108, 164, 211, 228, 248, 272, 274, 295, 297, 304, 320, 337, 363, 380, 404, 413, 422, 442, 450, 452, 454, 460, 473, 475, 496, 507, 513, 538, 559, 565, 583, 587, 602, 617, 637, 651, 653, 658, 693, 723, 761], "ζ = 1": [155, 191, 191, 205, 266, 269, 271, 289, 304, 305, 325, 327, 357, 364, 374, 381, 391, 426, 426, 433, 444, 444, 455, 485, 486, 488, 497, 502, 525, 541, 596, 609, 610, 622, 627, 630, 634, 640, 662, 685, 709, 751]}}, "density_of_states": {"bin_width_cm-1": 40, "percent_of_modes": [0, 0, 1, 2, 3, 4, 7, 8, 5, 7, 10, 10, 10, 5, 6, 11, 4, 3, 4, 0]}, "mean_frequency_cm-1": 447, "mean_frequency_by_element_cm-1": {"Mg": 363, "Al": 415, "Cr": 335, "O": 505}, "debye_temperature_of_the_mean_frequency_K": 858, "widest_gap_cm-1": 0, "zero_point_energy_meV_per_atom": 83.2, "vibrational_free_energy_meV_per_atom": {"50 K": 83, "100 K": 83, "200 K": 79, "298 K": 69, "600 K": 7, "1000 K": -130}, "vibrational_entropy_J_per_K_mol_atoms": {"50 K": 0.2, "100 K": 1.5, "200 K": 6.6, "298 K": 12.4, "600 K": 26.5, "1000 K": 38.4}, "isochoric_heat_capacity_J_per_K_mol_atoms": {"50 K": 0.7, "100 K": 3.7, "200 K": 11.8, "298 K": 17.0, "600 K": 22.5, "1000 K": 24.0}, "isochoric_specific_heat_at_298_K_J_per_g_K": 0.711, "mean_on_site_force_constant_N_per_m": {"Mg": 214, "Al": 308, "Cr": 412, "O": 261}, "rms_displacement_along_one_axis_at_298_K_Å": {"Mg": 0.065, "Al": 0.059, "Cr": 0.054, "O": 0.064}, "rms_displacement_along_one_axis_at_0_K_Å": {"Mg": 0.047, "Al": 0.042, "Cr": 0.035, "O": 0.049}, "rms_displacement_by_axis_at_298_K_Å": {"Mg": {"a": 0.065, "b": 0.067, "c": 0.064}, "Al": {"a": 0.057, "b": 0.062, "c": 0.058}, "Cr": {"a": 0.055, "b": 0.054, "c": 0.054}, "O": {"a": 0.064, "b": 0.064, "c": 0.063}}}, "structure": {"cell": {"a": 5.765, "b": 5.825, "c": 8.265}, "sites": [["Mg", "4e", 0, 0.25, 0.6254], ["Al", "4c", 0.25, 0.25, 0.25], ["Cr", "4a", 0, 0, 0], ["O", "8h", 0, 0.0296, 0.2412], ["O", "8i", 0.2331, 0.25, 0.0198]], "relaxed_in": "r²SCAN+U (U = 1 eV on Cr)", "starting_structure": "a calculated one, made by putting other elements into a structure from the Materials Project or the Crystallography Open Database and relaxing it with the learned potential PET-OMat"}, "ground_state": {"method": "r²SCAN+U", "program": "dft", "energy_above_hull_meV_per_atom": 2, "magnetic_order": "antiferromagnetic"}, "notes_on_the_results": {"notes": ["The zone's boundary is listed only where a wave doubles the cell. The softest mode there has 46% of its kinetic energy on Cr and 36% on O, and moves the atoms mostly along b.", "The spectrum has no gap wider than 6 cm⁻¹.", "The forces are those of its calculated antiferromagnetic order at 0 K."]}, "run_times": {"this_property": ["r²SCAN+U single point (28 atoms, 32 k-points, spin-polarised): 27 s on 4 vCPUs (AMD EPYC).", "r²SCAN+U single point, 64 runs (spin-polarised): from 8 s (28 atoms, 32 k-points) to 24 s (56 atoms, 16 k-points) on 16 vCPUs (AMD EPYC), summing to 17 min.", "PBEsol+U single point (28 atoms, 36 k-points, spin-polarised): 13 s on 4 vCPUs (AMD EPYC).", "PBEsol+U single point (28 atoms, 150 k-points, spin-polarised): 12 s on 16 vCPUs (AMD EPYC).", "PBEsol+U relaxation (28 atoms, 36 k-points, spin-polarised, 5 steps): 10 s on 16 vCPUs (AMD EPYC).", "PBEsol+U single point with band energies, 2 runs (28 atoms, 150 k-points, spin-polarised): 16 s (bands at 26 k-points) and 22 s (bands at 72 k-points) on 16 vCPUs (AMD EPYC).", "PBEsol+U DFPT permittivity and Born charges with their ground state (28 atoms, 36 k-points, further k-points of its own for the field's response, spin-polarised): 35 s on 16 vCPUs (AMD EPYC).", "phonopy, phonon spectrum and thermal properties from given force constants (14 atoms): 6 s on 4 vCPUs (AMD EPYC).", "phonopy, phonon density of states from given force constants (14 atoms): 3 s on 4 vCPUs (AMD EPYC).", "phonopy, phonon dispersion from given force constants (14 atoms): 2 s on 4 vCPUs (AMD EPYC).", "Together these used 4.9 vCPU-hours."]}}